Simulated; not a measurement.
{"formula": "SrY2O4", "space_group": "Fd-3m", "property": "point defect", "of": {"defect": "Sr vacancy"}, "method": {"name": "HSE06 supercell at one k-point, with the atoms held where r²SCAN left them after a search in PBEsol, and corrected for its size", "program": "VASP 6.6.1, with our DFT code for the band gap and the permittivities, and pydefect 0.10.1 for the correction", "known_error": "This sort of defect wasn't checked systematically, but donors' levels deeper than 0.1 eV were 0.3 eV from measured ones on average, and anion vacancies' 0.5 eV; it binds localised holes less deeply than our study in r²SCAN, by up to 2 eV in the widest gaps."}, "notes": ["At a charge of 0 or above, the vacancy's holes can bond the anions around it in many ways. So further starting structures brought those anions together, or moved one towards the empty site. The most promising new structures, if any, were also relaxed in r²SCAN, and count where it finds them clearly lower. A still lower one isn't ruled out.", "Only the nearest neighbours are listed, so longer bonds may be left out.", "The remaining notes are on the crystal's structure and ground state.", "The gap in r²SCAN is typically 20 to 30% too narrow, by our tests."], "caution": "Some of these results are doubtful; see the notes after them.", "values": {"host_band_gap_eV": 5.28, "stable_charges": null, "transition_levels": [{"charges": "+4/+3", "above_valence_band_eV": 0.6, "below_conduction_band_eV": 4.67}, {"charges": "+3/+1", "above_valence_band_eV": null, "below_conduction_band_eV": null}, {"charges": "+1/-1", "above_valence_band_eV": null, "below_conduction_band_eV": null}, {"charges": "-1/-2", "above_valence_band_eV": 1.37, "below_conduction_band_eV": 3.91}]}, "structure": {"origin_choice": 2, "cell": {"a": 9.78}, "sites": [["Sr", "8a", 0.125, 0.125, 0.125], ["Y", "16d", 0.5, 0.5, 0.5], ["O", "32e", 0.2669, 0.2669, 0.2669]], "relaxed_in": "r²SCAN", "starting_structure": "a calculated one from the Open Quantum Materials Database"}, "ground_state": {"method": "r²SCAN", "program": "our DFT code", "energy_above_hull_meV_per_atom": 26, "magnetic_order": "none"}, "notes_on_the_results": {"notes": ["Charges from +4 to −2 were calculated, in a supercell of 56 atoms whose images lie 9.8 Å apart. There, at one mean-value k-point, away from Γ, VASP relaxed 23 defect structures with PBEsol, and then, with r²SCAN, the best at each charge that the defect held. A relaxation stops, often at its first step in the second functional, once it is predicted to gain under 4 meV more in the first or 8 meV in the second, and that gain is counted. One that runs out of steps may have up to 50 meV left. The size correction (after Kumagai and Oba) uses a static permittivity of 13.0.", "VASP then ran HSE06 on seven of the defect's structures and on the perfect cell, with the atoms held. Those are the states that were stable in r²SCAN or might become so, and the hybrid hasn't tested any other charge. The valence-band top is the perfect cell's highest level, moved by r²SCAN's step from its k-point to the true top, and the gap of 5.3 eV is HSE06's by our DFT code.", "The study in r²SCAN has these doubts. The closed shell at a charge of +2 came out unstable beside a stable open one, from whose structure it wasn't started. So a lower form or spin of it may have been missed, and its energy and levels aren't settled. The closed shell at a charge of 0 came out unstable beside a stable open one, from whose structure it wasn't started. So a lower form or spin of it may have been missed, and its energy and levels aren't settled. By this method a hole also traps itself in the perfect crystal, by 0.41 eV, so no more than the rest of its depth binds it to the defect. The hybrid ran only on its structures, so a level beside a charge of +2 and 0 isn't settled here either.", "As the Fermi level rises through the gap, the defect's charge seems to go from +4 to +3, then +1, then −1, then −2. (+4/+3) lies 0.60 eV above the valence-band top and 4.67 eV below the conduction-band bottom. (+3/+1) isn't settled, and came out 0.82 eV above the valence-band top and 4.45 eV below the conduction-band bottom. It takes more than one electron at once (negative U), and there the charge +2 lies 0.76 eV higher. (+1/−1) isn't settled, and came out 1.09 eV above the valence-band top and 4.18 eV below the conduction-band bottom. It takes more than one electron at once (negative U), and there the charge 0 lies 0.19 eV higher. (−1/−2) lies 1.37 eV above the valence-band top and 3.91 eV below the conduction-band bottom.", "Counting from the valence-band top, the study from r²SCAN's energies, in the same gap, has (+4/+3) at 0.37 eV; (+3/+1) at 0.75 eV; (+1/−1) unsettled at 0.78 eV; (−1/−2) at 1.80 eV. That study's energy at a charge of −1 isn't plain r²SCAN's, whose self-interaction tends to spread a carrier. The trapped hole's energy is taken from its orbital, as calculated in the same structure without that carrier. Not all of that study's levels are settled.", "At a charge of −2, its 4 nearest O (at first 2.40 Å away) move about 0.1 Å outwards. At a charge of −1, with one unpaired electron and 84% of the atoms' spin on one O, its 4 nearest O (at first 2.40 Å away) move about 0.1 Å outwards. At a charge of +1, with one unpaired electron and 84% of the atoms' spin on two O, one O atom nearby moves 4.2 Å, into the empty site, and then has 1 O at 1.38 Å. At a charge of +3, with one unpaired electron and 78% of the atoms' spin on two O, one O atom nearby moves 2.8 Å, into the empty site, and then has 2 O at 1.35 to 1.42 Å. At a charge of +4, one O atom nearby moves 3.2 Å, into the empty site, and then has 2 O at 1.41 to 1.49 Å, while one other O atom moves 3.0 Å, and 4 atoms have between them formed 3 O–O bonds of 1.41 to 1.49 Å.", "At a charge of +1, HSE06 leaves a force of 1.9 eV/Å, net of any in the perfect cell, on an atom, so that state might gain up to some tenths of an eV by relaxing. With self-interaction taken out, the study in r²SCAN traps a hole 1.80 eV from the valence-band top, at a charge of −1. Methods can differ by half an eV or more on such a carrier, even on one structure.", "In the study in r²SCAN, the last hole at a charge of +4 is bound hardly more deeply, if at all, than one that traps itself in the perfect crystal, which gains 0.41 eV with its self-interaction avoided. So it may belong or pass to the host, and that charge may not be stable. HSE06 often makes so wide a gap too narrow, by a few tenths of an eV or, in the widest, by over 2 eV, so levels may lie further from one edge or both than is given, and one just inside the true gap may be missed.", "The remaining notes are on the crystal's structure and ground state.", "The crystal lies 26 meV per atom above another structure of this formula, a measured one (COD 2002282) in space group Pnma."]}, "run_times": {"this_property": ["Our DFT code, r²SCAN single point (14 atoms, 4×4×4 k-mesh): 7 s on 4 vCPUs (AMD EPYC).", "Our DFT code, HSE06 single point with band energies (14 atoms, 3×3×3 k-mesh, bands at 1 k-point): 18 s on 16 vCPUs (AMD EPYC).", "Our DFT code, r²SCAN single point with band energies (14 atoms, 5×5×5 k-mesh, bands at 4 k-points): 9 s on 4 vCPUs (AMD EPYC).", "Our DFT code, r²SCAN DFPT Γ-point phonons, permittivity and Born charges with their ground state (14 atoms, 4×4×4 k-mesh, further k-points of its own for the field's response): 29 s on 16 vCPUs (AMD EPYC).", "pydefect, finite-size charge corrections, 32 runs: 2 to 3 s each on 4 vCPUs, summing to 66 s.", "Its runs, timed or not, include those on the perfect crystal, and the semilocal search for the defect's structures."]}}